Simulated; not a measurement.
{"formula": "Sc2O3", "space_group": "Ia-3", "property": "point defect", "of": {"defect": "interstitial Mg"}, "method": {"name": "DD-RSH-CAM supercell at one k-point, with the atoms relaxed from where r²SCAN left them after a search in PBEsol, and corrected for its size, with r²SCAN's changes of energy in a larger supercell of 160 atoms", "program": "VASP 6.6.1, with our DFT code for the band gap and the permittivities, and pydefect 0.10.1 for the correction", "known_error": "This sort of defect wasn't checked systematically, but donors' levels deeper than 0.1 eV were 0.4 eV from measured ones on average, and anion vacancies' 0.2 eV; those tests had no larger supercell and no relaxation in the hybrid. This method failed a later check on impurities of many sorts, though it would have passed without the cases in Ge. It missed 6 of 24 measured levels, and we allowed at most a fifth. With each missed one put at a band edge, it was off by 19% of the gap on average, and a guess of mid-gap by 28%. That leaves out 82 more, which it hadn't settled or hadn't been run for. Of the 17 in hosts other than Ge it missed 3, and was off by 14%, against that guess's 25%."}, "notes": ["VASP then relaxed the perfect cell and eight of the defect's structures in DD-RSH-CAM, on the same lattice. The perfect cell's atoms moved by up to 0.02 Å, which gained 0.05 eV, and the defect's structures were given the same moves beforehand. The valence-band top is the perfect cell's highest level, moved by r²SCAN's step from its k-point to the true top. The gap of 7.29 eV is DD-RSH-CAM's by our DFT code on r²SCAN's structure, plus the 0.05 eV by which relaxing widened it at the cell's k-point. DD-RSH-CAM's share of exact exchange falls from 100% at short range to 24% at long range, which is the inverse of the crystal's electronic permittivity, and is half way between at 0.3 Å.", "Each charge's spin was chosen at a k-point that splits degenerate levels, and in PBEsol unless another came close there, so a higher one may be the true one. Only its likeliest places were calculated, so a lower one may have been missed. Only the nearest neighbours are listed, so longer bonds may be left out.", "In our tests on nine oxides of Zn, Cd or main-group metals, DD-RSH-CAM's gap was always wider than the measured one, by 0.7 eV on average. So this gap may be too wide, and levels may lie nearer one edge or both than is given.", "The remaining notes are on the crystal's structure and ground state.", "The gap in r²SCAN is typically 20 to 30% too narrow, by our tests."], "caution": "Some of these results are doubtful; see the notes after them.", "values": {"host_band_gap_eV": 7.29, "stable_charges": [2, 1, 0], "further_charges_may_be_stable": true, "transition_levels": [{"charges": "+2/+1", "above_valence_band_eV": 5.79, "below_conduction_band_eV": 1.5}, {"charges": "+1/0", "above_valence_band_eV": 6.16, "below_conduction_band_eV": 1.13}], "capture_of_a_carrier": {"charge_before": 1, "captures": "hole", "zero_phonon_line_eV": 5.79, "relaxation_energy_eV": 1.13, "mean_phonon_energy_meV": 65, "huang_rhys_factor": 17.4, "classical_barrier_to_nonradiative_capture_eV": 4.83, "emission_peak_if_radiative_eV": 4.66, "emission_width_at_300_K_eV": 0.69}}, "structure": {"cell": {"a": 9.836}, "sites": [["Sc", "8a", 0, 0, 0], ["Sc", "24d", 0.2859, 0, 0.25], ["O", "48e", 0.0955, 0.1415, 0.6312]], "relaxed_in": "r²SCAN", "starting_structure": "a measured one from the Crystallography Open Database"}, "ground_state": {"method": "r²SCAN", "program": "our DFT code", "energy_above_hull_meV_per_atom": 0, "magnetic_order": "none"}, "notes_on_the_results": {"notes": ["Charges from +2 to −4 were calculated, in a supercell of 80 atoms whose images lie 9.8 Å apart. There, at one mean-value k-point, away from Γ, VASP relaxed 18 defect structures with PBEsol, and then, with r²SCAN, the best at each charge that the defect held. A relaxation stops, often at its first step in the second functional, once it is predicted to gain under 4 meV more in the first or 8 meV in the second, and that gain is counted. One that runs out of steps may have up to 50 meV left. The size correction (after Kumagai and Oba) uses a static permittivity of 15.6.", "The study in r²SCAN has these doubts. At a charge of −2, but for the move of the conduction-band bottom to HSE06's, electrons are bound hardly more deeply than in the perfect crystal, if at all, and may lie on the host. So that charge isn't counted. Whether a charge more negative than 0 is stable isn't known, since that turns on an energy that this method can't give. The hybrid started only from its structures, so a level beside a charge of −2 isn't settled here either.", "A charge of −1, −2, −3 or −4 isn't counted, since its last carriers may belong to the host, and stay near the defect only in so small a cell. But it may be a real state of the defect.", "With r²SCAN, VASP also relaxed the states that are stable or nearly so in a larger supercell, of 160 atoms whose images lie 13.9 Å apart, and corrected them likewise. That changed their energies by −0.07 eV at +2, +0.02 eV at +1, +0.12 eV at 0, +0.13 eV at −1, +0.28 eV at −2, +0.40 eV at −3 and +0.51 eV at −4. DD-RSH-CAM wasn't run in that cell, and its energies at those charges are given the same changes. A still larger cell might move a level by up to as much again, either way.", "As the Fermi level rises through the gap, the defect's charge seems to go from +2 to +1, then 0, then −1, then −2, then −3, then −4. (+2/+1) lies 5.79 eV above the valence-band top and 1.50 eV below the conduction-band bottom. (+1/0) lies 6.16 eV above the valence-band top and 1.13 eV below the conduction-band bottom. (0/−1) isn't settled, and came out 6.23 eV above the valence-band top and 1.05 eV below the conduction-band bottom. (−1/−2) isn't settled, and came out 6.51 eV above the valence-band top and 0.77 eV below the conduction-band bottom. (−2/−3) isn't settled, and came out 6.58 eV above the valence-band top and 0.71 eV below the conduction-band bottom. (−3/−4) isn't settled, and came out 6.72 eV above the valence-band top and 0.57 eV below the conduction-band bottom.", "Counting from the valence-band top, the study from r²SCAN's energies, in HSE06's gap of 5.7 eV, has (+2/+1) at 4.63 eV; (+1/0) at 4.97 eV; (0/−2) at 5.19 eV; (−2/−3) at 5.44 eV; (−3/−4) at 5.57 eV. That puts (+2/+1) 1.06 eV, (+1/0) 0.72 eV, (0/−2) 0.51 eV, (−2/−3) 0.26 eV and (−3/−4) 0.12 eV below HSE06's conduction-band bottom. Not all of that study's levels are settled.", "At a charge of +2, it has 6 O at 2.05 to 2.14 Å. At a charge of +1, with one unpaired electron and 52% of the atoms' spin on one Sc, it has 6 O at 2.03 to 2.19 Å. At a charge of 0, it has 6 O at 2.03 to 2.20 Å. At a charge of −1, with one unpaired electron and 70% of the atoms' spin on three Sc, it has 6 O at 1.99 to 2.19 Å. At a charge of −2, with two unpaired electrons and 63% of the atoms' spin on five Sc, it has 6 O at 2.00 to 2.17 Å.", "The defect's own relaxation in DD-RSH-CAM gained 0.03 eV at +2, 0.04 eV at +1, 0.04 eV at 0, 0.74 eV at −1, 0.05 eV at −2, 0.06 eV at −3 and 0.08 eV at −4.", "At a charge of +1 the defect can capture a hole from the valence-band top, which frees 5.79 eV. The atoms then move, by 1.9 amu^½ Å in mass-weighted distance, and give 1.13 eV to phonons, so the emission peaks at 4.66 eV. Of that relaxation, 0.21 eV is the correction for the cell's size, mostly for the ions' polarisation beyond it. The motion and its forces are only those within the cell. By the forces that set off that motion, the phonons' mean energy is 65 meV, and so the Huang–Rhys factor is 17. That makes the band 0.64 eV wide at half its height in the cold, and 0.69 eV at 300 K. The two states' parabolas cross 4.8 eV up, which is the classical barrier to capture without light. Any error in DD-RSH-CAM's gap passes into these energies. Stiff modes rule the phonons' mean energy, so the Huang–Rhys factor is a lower bound. This hybrid's light wasn't checked against measurement.", "At a charge of −1 or −2 or −3 or −4 the defect has more electrons than its kind usually holds. The extra electrons may be trapped on the host's atoms beside it, and no run shows whether they would be lower if trapped far away.", "The functionals r²SCAN, HSE06 and DD-RSH-CAM agree that this defect can turn positive (a donor level), and that it is stable at a charge of +2, +1 and 0. A level counts here however deep it is, and needn't dope the crystal. Further charges may be stable in each. Of the levels that can be compared, (+1/0) differs most: r²SCAN, HSE06 and DD-RSH-CAM put it 87%, 90% and 84% of the way up their gaps, and differ by 6% of the gap. These results aren't independent: each hybrid starts from r²SCAN's structures and spins and tries no other charge, and r²SCAN takes HSE06's band edges.", "Across a series of dopants between the atoms in this crystal, r²SCAN, HSE06 and DD-RSH-CAM mostly agree on the trend of the levels that all three give as values. Among 12 dopants, 86 pairs of those levels have the same charges and lie at least 5% of the gap apart in some functional, and all three put 81 of these pairs in the same order. That leaves out any level that one of them doesn't settle, on which they may agree less. On whether a dopant can turn positive, negative, both or neither anywhere in the gap, they agree for 13 of the 13 whose stable charges all three give.", "The remaining notes are on the crystal's structure and ground state.", "Only estimates put some other structures of this formula higher, so one may still be lower. They rest partly on a stored DFT result in ABINIT's r²SCAN, shifted by a fit to the scale of our DFT code's r²SCAN, and partly on a structure that a learned potential relaxed, and DFT didn't."]}, "run_times": {"this_property": ["Our DFT code, r²SCAN DFPT permittivity and Born charges with their ground state (40 atoms, 3×3×3 k-mesh, further k-points of its own for the field's response): 35 s on 16 vCPUs (AMD EPYC).", "Our DFT code, RPA@r²SCAN dielectric matrix at one q-point with its ground state (40 atoms, 1 k-point, 1,985 empty bands, 150 eV screening cutoff): 77 s on 16 vCPUs (Intel Xeon).", "Our DFT code, DD-RSH-CAM single point (40 atoms, 3×3×3 k-mesh): 1.9 min on 16 vCPUs (AMD EPYC).", "Our DFT code, DD-RSH-CAM's screened stand-in single point with band energies (40 atoms, 3×3×3 k-mesh, bands at 3 k-points): 4.7 min on 16 vCPUs (Intel Xeon).", "Our DFT code, r²SCAN single point (40 atoms, 3×3×3 k-mesh): 9 s on 4 vCPUs (AMD EPYC).", "Our DFT code, HSE06 single point with band energies (40 atoms, 3×3×3 k-mesh, bands at 3 k-points): 2.1 min on 16 vCPUs (AMD EPYC).", "Our DFT code, r²SCAN single point with band energies (40 atoms, 4×4×4 k-mesh, bands at 4 k-points): 6 s on 16 vCPUs (AMD EPYC).", "Our DFT code, r²SCAN DFPT Γ-point phonons, permittivity and Born charges with their ground state (40 atoms, 3×3×3 k-mesh, further k-points of its own for the field's response): 77 s on 16 vCPUs (AMD EPYC).", "pydefect, finite-size charge corrections, 44 runs: 2 to 4 s each on 4 vCPUs, summing to 1.7 min.", "Its runs, timed or not, include those on the perfect crystal, and the semilocal search for the defect's structures."]}}